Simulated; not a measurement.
{"formula": "LaMg10Ag2", "space_group": "Fmmm", "property": "Bader charges", "method": {"name": "r²SCAN, with Bader's analysis of the density", "program": "our DFT code", "known_error": "In our tests on over 100 crystals, our DFT code's and VASP's mean charges of an element differed by 0.01 e in the median, and by about 0.3 e at most, in perchlorates, where our DFT code's match a calculation with all the electrons."}, "notes": ["A Bader charge is not an oxidation state: in a salt it's usually smaller, and in an alloy it also counts how the atoms share the space.", "Our own script averages the atoms' charges, and gives any maximum of the density on a bond between two like atoms of a non-metal or metalloid to those atoms.", "Electrons between the atoms, as in an electride, count as an atom's unless the density has a maximum there."], "caution": "Some of these results are doubtful; see the notes after them.", "values": {"mean_charges_e": {"La": 1.09, "Mg": null, "Ag": -2.68}, "mean_basin_volumes_Å3": {"La": 29.3, "Mg": 14.8, "Ag": 42.2}, "electrons_outside_the_atoms_per_formula_unit": null}, "structure": {"cell": {"a": 5.704, "b": 14.333, "c": 14.404}, "sites": [["La", "4a", 0, 0, 0], ["Mg", "8e", 0.25, 0.25, 0], ["Mg", "16m", 0, 0.1037, 0.3875], ["Mg", "16m", 0, 0.1687, 0.1803], ["Ag", "8d", 0.25, 0, 0.25]], "relaxed_in": "r²SCAN", "starting_structure": "a calculated one from the Alexandria database"}, "ground_state": {"method": "r²SCAN", "program": "our DFT code", "energy_above_hull_meV_per_atom": 9, "magnetic_order": "none"}, "notes_on_the_results": {"notes": ["The density has maxima away from the nuclei, whose 3.35 electrons per formula unit belong to no atom.", "Some are so faint that a small change of the density could remove them. Mg has +0.76 e with them and about +0.43 without, so its charge is not settled.", "The basins leave out 11% of the cell, where the density is under 0.001 electrons per bohr³ or belongs to no atom."]}, "run_times": {"this_property": ["Our DFT code, r²SCAN single point with Bader charges (13 atoms, 320 k-points): 27 s on 16 vCPUs (AMD EPYC)."]}}